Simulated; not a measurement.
{"formula": "Y3Rh2Ge4", "space_group": "C2/m", "property": "relaxed structure and formation energy", "method": {"name": "r²SCAN", "program": "dft", "known_error": "On alloys and other crystals with few anions or none in our tests, it missed measured formation enthalpies by 0.05 eV per atom and volumes by 1.5% on average. Its competing phases and elements may have used any of our builds. Put on one zero, their energies agreed within 0.13 meV per atom in nine of ten, but about one magnetic run in fifty ended in another state."}, "notes": ["A learned potential took the relaxation's first steps, and DFT finished it. No distortion of lower symmetry was looked for, except any that an order of spins or orbitals brings, so the crystal may be unstable against one.", "The hull is built from a list of measured and predicted phases of these elements, in the same method. Most of those were relaxed by a learned potential and then loosely by DFT, which in a few left the potential's cell as it was.", "In our tests the cohesive energies of 22 transition metals missed by 0.4 eV per atom on average, and a compound carries its elements' errors in proportion.", "The states at the Fermi level are averaged over about 0.1 eV.", "A label such as Y1 counts that element's sites, in the structure's order.", "The formation energy is relative to hcp Y (ferromagnetic in r²SCAN, unlike the real metal; the moments lower that metal by about 40 meV per Y atom), fcc Rh and diamond Ge.", "Our list of phases has no other structure of this formula, so none was compared."], "structure": {"cell": {"a": 10.812, "b": 4.249, "c": 8.181, "beta": 109.02}, "sites": [["Y", "2a", 0, 0, 0], ["Y", "4i", 0.3752, 0, 0.3046], ["Rh", "4i", 0.3113, 0, 0.6329], ["Ge", "4i", 0.0895, 0, 0.3991], ["Ge", "4i", 0.29, 0, 0.926]], "relaxed_in": "r²SCAN", "before_relaxation": {"source": "a calculated one from the Alexandria database", "space_group": "C2/m", "cell": {"a": 10.816, "b": 4.284, "c": 8.223, "beta": 108.98}, "sites": [["Y", "2a", 0, 0, 0], ["Y", "4i", 0.3744, 0, 0.304], ["Rh", "4i", 0.3118, 0, 0.6326], ["Ge", "4i", 0.0873, 0, 0.3993], ["Ge", "4i", 0.2898, 0, 0.9261]]}}, "values": {"formation_energy_eV_per_atom": -0.959, "energy_above_hull_meV_per_atom": 11, "cohesive_energy_eV_per_atom": 5.27, "band_gap_eV": 0.0, "states_at_fermi_level_per_eV_per_atom": 0.51, "unenhanced_sommerfeld_coefficient_mJ_per_K2_per_mol_of_atoms": 1.2, "density_g_per_cm3": 7.13, "volume_Å3_per_atom": 19.74, "magnetic_order": "none", "dimensions_of_bonding": 3, "is_polar": false, "nearest_neighbours_Å": {"Rh–Ge": 2.43, "Y–Ge": 2.93}, "neighbours": {"Y1": "8 Ge (4 at 3.02, 2 at 3.09 and 2 at 3.38 Å)", "Y2": "8 Ge at 2.93 to 3.42 Å, 4 Rh (1 at 2.98, 2 at 3.08 and 1 at 3.26 Å) and 1 Y at 3.45 Å", "Rh": "4 Ge (2 at 2.43, 1 at 2.48 and 1 at 2.53 Å), 4 Y (1 at 2.98, 2 at 3.08 and 1 at 3.26 Å) and 2 Rh at 3.02 Å", "Ge1": "3 Rh (2 at 2.43 and 1 at 2.53 Å), 1 Ge at 2.92 Å and 6 Y at 3.05 to 3.42 Å", "Ge2": "1 Rh at 2.48 Å, 2 Ge at 2.72 Å and 6 Y at 2.93 to 3.38 Å"}, "lowest_mixture_of_other_formulas": [{"formula": "Y2RhGe2", "space_group": "C2/m", "share_of_atoms": 0.556, "formation_energy_eV_per_atom": -1.028, "structure_is_by_analogy": true}, {"formula": "YRhGe2", "space_group": "Immm", "share_of_atoms": 0.444, "formation_energy_eV_per_atom": -0.895, "structure_is_by_analogy": true}], "energy_above_that_mixture_meV_per_atom": 11}, "notes_on_the_results": {"notes": ["The relaxed crystal is itself among the listed phases, one from Alexandria.", "No lower state came from starting with parallel or opposed spins."]}, "run_times": {"relaxation_and_ground_state": ["The learned potential PET-MAD, first guess at the structure, which DFT may not use (9 atoms): 15 s on 4 vCPUs (AMD EPYC).", "r²SCAN single point, 4 runs (9 atoms): from 10 s (200 k-points, light settings) to 16 s (60 k-points, spin-polarised) on 4 vCPUs (AMD EPYC), summing to 53 s.", "r²SCAN single point, 9 runs: from 7 s (9 atoms, 480 k-points) to 21 s (18 atoms, 120 k-points, spin-polarised, light settings) on 16 vCPUs (AMD EPYC), summing to 2.0 min.", "r²SCAN relaxation (9 atoms, 240 k-points, 6 steps): 13 s on 16 vCPUs (AMD EPYC).", "r²SCAN single point with band energies (9 atoms, 288 k-points, bands at 369 k-points): 12 s on 16 vCPUs (AMD EPYC).", "Together these used 43 vCPU-minutes."]}}